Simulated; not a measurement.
{"formula": "NaBeVS3", "space_group": "Cmcm", "property": "band gap", "method": {"name": "HSE06, without phonons or spin–orbit coupling", "program": "dft", "known_error": "In our tests on 44 magnetic insulators of 3d metals, HSE06 missed the measured gap, mostly an edge of absorption, by 0.7 eV on average, and was usually too wide."}, "notes": ["HSE06 can open a false gap in a magnetic chalcogenide, pnictide or intermetallic compound of V, Cr, Fe, Co or Ni that is really a metal, or make a real gap far too wide: in one of our tests three times the measured one.", "The remaining notes are on the crystal's structure and ground state.", "r²SCAN can choose the wrong magnetic order, or give one to a crystal that really has none."], "values": {"band_gap_eV": 1.81, "gap_type": "direct", "valence_top_at": "Γ", "conduction_bottom_at": "Γ", "least_direct_gap_eV": 1.81}, "structure": {"cell": {"a": 3.482, "b": 12.714, "c": 9.563}, "sites": [["Na", "4c", 0, 0.2542, 0.25], ["Be", "4c", 0, 0.5332, 0.25], ["V", "4a", 0, 0, 0], ["S", "4c", 0, 0.9342, 0.25], ["S", "8f", 0, 0.3766, 0.5676]], "relaxed_in": "r²SCAN", "starting_structure": "a calculated one from the Open Quantum Materials Database"}, "ground_state": {"method": "r²SCAN", "program": "dft", "energy_above_hull_meV_per_atom": 58, "band_gap_eV": 0.34, "magnetic_order": "antiferromagnetic"}, "run_times": {"this_property": ["HSE06 single point with band energies (12 atoms, 48 k-points, bands at 3 k-points, spin-polarised): 72 s on 16 vCPUs (Intel Xeon)."]}}